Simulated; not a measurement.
{"property": "core-level binding energies and their shifts (XPS)", "surface": "amorphous Ta₂O₅ with 4.7 OH per nm²", "species": "What this step leaves on the surface.", "step": "Co-reactant's ligand exchange, on amorphous Ta₂O₅ with 4.7 OH per nm²: first HfCp(NMe₂)₃ binds at O–H and loses NMe₂ as HNMe₂; and in this step H₂O replaces the grafted group's NMe₂ with OH, releasing HNMe₂", "equation": "O–Hf(C₅H₅)(NMe₂)₂* + H₂O → O–Hf(C₅H₅)(NMe₂)(OH)* + HNMe₂", "notation": "A star marks what is bound to the surface. The atoms before a grafted atom count the surface's hydrogens that its ligands have taken, and it may be bonded to more. Cp is cyclopentadienyl and NMe₂ is dimethylamido.", "molecules": ["HfCp(NMe₂)₃, (cyclopentadienyl)tris(dimethylamido)hafnium", "H₂O, water", "HNMe₂, dimethylamine"], "structure_from": "r²SCAN+rVV10 in our DFT code relaxed it, after a search with a learned potential. Nothing here shows that the step occurs, and the product may have lower forms.", "series": ["Core levels after a step on several surfaces: first HfCp(NMe₂)₃ binds at X–H and loses NMe₂ as HNMe₂; and in this step H₂O replaces the grafted group's NMe₂ with OH, releasing HNMe₂, changing the surface", "Core levels after a step on amorphous Ta₂O₅ with 4.7 OH per nm²: first M(C₅H₅)(NMe₂)₃ binds at O–H and loses NMe₂ as HNMe₂; and in this step H₂O replaces the grafted group's NMe₂ with OH, releasing HNMe₂, changing the central atom M", "Core levels after a step on amorphous Ta₂O₅ with 4.7 OH per nm²: first a precursor of Hf binds at O–H and loses NMe₂ as HNMe₂; and in this step H₂O replaces the grafted group's NMe₂ with OH, releasing HNMe₂, changing the rest of the precursor"], "slab": "The slab was cut from a glass that the learned potential PET-MAD-S 1.6 quenched from the melt, and that r²SCAN+rVV10 relaxed to zero stress. Its lower part is held, and carries three split water molecules. That potential placed the water, and annealed the slab, and r²SCAN+rVV10 then chose among several forms. Here its cell has 67 O, 24 Ta, 23 H, Hf, 7 C and N in all, on 1.27 nm², which makes 0.79 of the added species per nm². This is one patch of 1.3 nm² of one glass, whose sites differ from each other and from other patches'. The clean face is metastable, as a rearranged form of a slab of 102 atoms lies about 1.0 eV lower in r²SCAN+rVV10.", "definition": "A binding energy is the energy that takes one electron out of that atom's core shell, with the other electrons relaxed and the nuclei held, as in the main line of an X-ray photoelectron spectrum (XPS). It counts from the clean face's vacuum level, with the substrate's own lines held where they are on the clean face, as spectra are aligned in practice. A measured spectrum counts from the sample's Fermi level, and so lies several eV lower, so it's the distances between the lines here, the substrate's included, that compare with one. A shift is this line less the other, so that a positive one is a higher binding energy. Its initial-state part is the change in the depth of the shell's Kohn–Sham level without a hole, and its final-state part is the rest, which is negative where the hole is better screened. Satellites, multiplets and vibrations are left out.", "method": "Plane-wave PAW DFT in VASP 6.6.1, in r²SCAN, HSE06 and PBEsol, all on that one structure, with a cutoff of 450 eV, real-space projectors, Gaussian smearing of 0.05 eV, the Γ point, and the Coulomb kernel cut off across the vacuum. The PAW files are O, Ta_pv, H, Hf_sv_GW, C and N_GW. Each energy is the difference of two self-consistent total energies, with and without the hole (ΔSCF). The hole is spherical and has no spin, and the rest of the core is frozen. The runs have no spin. The electron leaves the slab. Our own classical correction turns the thin slab, with a hole in every cell, into a thick solid with one hole. It treats the hole as a charge in a layered dielectric (after Komsa and Pasquarello, Phys. Rev. Lett. 110, 095505, 2013), whose permittivity is the slab's own answer to a field in r²SCAN. With a hole the bands' fillings are held, with few or no empty bands, so VASP's warnings of too few bands and of their order are expected. The energy is minimised until a step gains under 3 meV, or for at most 16 steps (twice, if those still gain over 30), in PBEsol from the ground state's orbitals, and then in each other functional from the last one's. That aims at the state which grows out of the ground state, though where the hole pulls an empty level down, electrons can drift into it. Charges are Bader's, from critic2, and count the hole's own. They're only a rough guide to a shift, since a hole makes its atom's basin swell, and the border between two atoms of one element moves easily. So a species' gain of Bader electrons overstates what the hole draws from the slab, most of all where its atom is bonded to the surface. A bond here is a distance within about 0.4 Å of the sum of two covalent radii.", "scale": "The calculation gives only differences, so each functional is made to match one measured line of each element, which no shift depends on: Hf 4f7/2 at 14.2 eV from the Fermi level in hafnium (as given by the X-Ray Data Booklet), with HSE06 made to match r²SCAN on HfCl4 gas instead; O 1s at 539.9 eV in H2O gas (as given by Ozaki et al., 2016); N 1s at 405.52 eV in NH3 gas (as given by Jana and Herbert, 2023); C 1s at 290.84 eV in CH4 gas (as given by Wang and Chong, 2025); Ta 4f7/2 at 21.6 eV from the Fermi level in tantalum (as given by the X-Ray Data Booklet), with HSE06 made to match r²SCAN on TaCl5 gas instead. ", "known_errors": "Our lab check was on OH, water and small molecules on oxides, half of them on TiO₂. r²SCAN missed 14 measured shifts between two lines of one element in one sample by 0.30 eV on average, or 11% of their mean size (HSE06 by 0.31 eV and PBEsol by 0.29 eV), and by 1.1 at most, and had the right sign in 14 of the 14 of 0.2 eV or more. It missed 4 distances between lines of unlike elements by 0.34 eV on average, or 0.16% (HSE06 by 0.26 eV and PBEsol by 0.53 eV), and by 0.5 at most. That met our own marks. It had no case like this one, with such a species on this sort of substrate, so these values' errors may be larger. A transition metal's own line in a compound is less sure: r²SCAN missed 6 measured shifts of Ti, Cr, Fe and Co between gases by 0.45 eV on average, or 18% (HSE06 by 0.30 eV). The scale of Hf and Ta is set in a metallic crystal, and carries over to other materials less well. On such scales r²SCAN's binding energies of gases were off from measurements by -0.1 to +0.1 eV for Sn, -1.2 to -0.3 eV for Ti, -1.1 to -0.3 eV for Cr, +0.3 to +0.4 eV for Fe and +0.2 to +0.9 eV for Co (at most 0.3%), and no other element was tested. A distance between such a line and another element's has that error too, and shifts between like compounds should be surer. On the molecules by which we chose the PAW files, r²SCAN's shifts differed on average from those of all-electron PySCF, whose whole core relaxes, by 0.04 eV for Hf (2%; 3 molecules; 0.25 eV in the final-state part alone), 0.03 eV for O (2%; 8 molecules; 0.05 eV in the final-state part alone), 0.04 eV for N (1%; 8 molecules; 0.02 eV in the final-state part alone), 0.05 eV for C (1%; 10 molecules; 0.03 eV in the final-state part alone) and 0.19 eV for Ta (6%; 3 molecules; 0.07 eV in the final-state part alone). In tests on a few insulators and semiconductors, a line moved by 0.03 eV on average and 0.16 at most with the holes twice as far apart, at the same coverage (21 holes, in PBEsol); by 0.03 eV on average and 0.10 at most with a thicker slab (9 holes, in PBEsol); by 0.01 eV on average and 0.08 at most with a finer k-mesh (15 holes, in PBEsol); by 0.03 eV on average and 0.13 at most with a cutoff of 600 eV and exact projectors (9 holes, in r²SCAN). Between our thin slabs of one compound, the distance of the substrate's own lines from each other varies by up to about 0.4 eV (0.7 in SrTiO₃). No shift of a surface species from a free molecule was checked against measurements, and such a one also has the error of the face's vacuum level. The lines are for this coverage, and include the field of the species in the other cells. In three PBEsol tests outside metals, a quarter of the coverage moved a line by 0.14 to 0.37 eV, or 14 to 27% of the species' change to the vacuum level. A line also depends on its structure: bonds 0.02 Å shorter moved one molecule's Hf 4f by 0.22 eV.", "doubts_on_the_structure": ["Each line's atom is described by its bonds in the structure that was used."], "substrate": {"about": "Its own lines are of a hole on one atom near the clean slab's middle, which is only 6 Å under its outermost atoms, moved by their initial-state shifts to the mean of that element's atoms there.", "binding_energy_eV": {"Ta 4f7/2": {"r²SCAN": 31.09, "HSE06": 31.19, "PBEsol": 30.48}, "O 1s": {"r²SCAN": 535.23, "HSE06": 535.32, "PBEsol": 535.34}}, "standard_deviation_of_those_atoms'_levels_in_r²SCAN_eV": {"Ta": 0.24, "O": 0.39}, "electronic_permittivity_in_the_slab's_middle_in_r²SCAN": 4.7, "change_of_the_vacuum_level_from_the_clean_face's_in_r²SCAN_eV": -0.19}, "lines": [{"line": "Hf 4f7/2", "atom": "Hf1", "which_is": "Hf in C7H12HfNO, bonded to N, O and 5 C, and to 2 O of the surface", "atoms_like_it_with_itself": 1, "bond_lengths_ang": {"N": [2.05], "O": [2.08], "C": [2.49, 2.5, 2.52, 2.53, 2.53], "surface O": [2.07, 2.17]}, "height_over_the_clean_face's_outermost_heavy_atom_ang": -1.0, "binding_energy_eV": {"r²SCAN": 21.1, "HSE06": 21.07, "PBEsol": 20.77}, "shifts": [{"from": "free HfCp(NMe2)3's Hf bonded to 3 N and 5 C", "eV": {"r²SCAN": 0.66, "HSE06": 0.69, "PBEsol": 0.6}, "initial-state_part_in_r²SCAN_eV": 1.49, "final-state_part_in_r²SCAN_eV": -0.83}], "in_r²SCAN": {"bader_charge_without_and_with_the_hole_e": [2.42, 2.43], "species'_gain_of_bader_electrons_with_the_hole": 0.31, "correction_for_the_hole's_images_already_included_eV": 2.62}}, {"line": "O 1s", "atom": "O2", "which_is": "O in C7H12HfNO, bonded to H and Hf, and to Ta of the surface", "atoms_like_it_with_itself": 1, "bond_lengths_ang": {"H": [0.96], "Hf": [2.08], "surface Ta": [2.21]}, "height_over_the_clean_face's_outermost_heavy_atom_ang": -1.5, "binding_energy_eV": {"r²SCAN": 536.76, "HSE06": 536.8, "PBEsol": 536.77}, "shifts": [{"from": "the substrate's own line", "eV": {"r²SCAN": 1.53, "HSE06": 1.48, "PBEsol": 1.43}, "initial-state_part_in_r²SCAN_eV": 0.65, "final-state_part_in_r²SCAN_eV": 0.88}, {"from": "free H2O's O bonded to 2 H", "eV": {"r²SCAN": -3.14, "HSE06": -3.1, "PBEsol": -3.13}, "initial-state_part_in_r²SCAN_eV": 0.42, "final-state_part_in_r²SCAN_eV": -3.56}], "in_r²SCAN": {"bader_charge_without_and_with_the_hole_e": [-1.33, -0.85], "species'_gain_of_bader_electrons_with_the_hole": 0.24, "correction_for_the_hole's_images_already_included_eV": 2.49}}, {"line": "N 1s", "atom": "N3", "which_is": "N in C7H12HfNO, bonded to 2 C and Hf", "atoms_like_it_with_itself": 1, "bond_lengths_ang": {"C": [1.46, 1.46], "Hf": [2.05]}, "hydrogen_bonds": ["accepted from O, 1.98 Å from the H"], "height_over_the_clean_face's_outermost_heavy_atom_ang": 0.1, "binding_energy_eV": {"r²SCAN": 402.81, "HSE06": 402.87, "PBEsol": 402.97}, "shifts": [{"from": "free HfCp(NMe2)3's N bonded to 2 C and Hf (the mean of 3 such atoms, at 402.88 eV in r²SCAN, which lie from 402.71 to 402.98)", "eV": {"r²SCAN": -0.06, "HSE06": 0.0, "PBEsol": -0.1}, "initial-state_part_in_r²SCAN_eV": 0.97, "final-state_part_in_r²SCAN_eV": -1.03}], "in_r²SCAN": {"bader_charge_without_and_with_the_hole_e": [-1.29, -1.2], "species'_gain_of_bader_electrons_with_the_hole": 0.19, "correction_for_the_hole's_images_already_included_eV": 2.7}}, {"line": "C 1s", "atom": "C4", "which_is": "C in C7H12HfNO, bonded to H, 2 C and Hf", "atoms_like_it_with_itself": 5, "bond_lengths_ang": {"H": [1.08], "C": [1.41, 1.42], "Hf": [2.49]}, "height_over_the_clean_face's_outermost_heavy_atom_ang": 0.4, "binding_energy_eV": {"r²SCAN": 289.45, "HSE06": 289.57, "PBEsol": 289.48}, "shifts": [{"from": "free HfCp(NMe2)3's C bonded to H, 2 C and Hf", "eV": {"r²SCAN": -0.48, "HSE06": -0.47, "PBEsol": -0.51}, "initial-state_part_in_r²SCAN_eV": 0.39, "final-state_part_in_r²SCAN_eV": -0.87}], "in_r²SCAN": {"bader_charge_without_and_with_the_hole_e": [-0.25, -1.27], "species'_gain_of_bader_electrons_with_the_hole": 0.15, "range_of_the_like_atoms'_initial-state_shifts_from_this_one_eV": [-0.01, 0.11], "correction_for_the_hole's_images_already_included_eV": 2.73}}, {"line": "C 1s", "atom": "C5", "which_is": "C in C7H12HfNO, bonded to 3 H and N", "atoms_like_it_with_itself": 2, "bond_lengths_ang": {"H": [1.09, 1.1, 1.1], "N": [1.46]}, "height_over_the_clean_face's_outermost_heavy_atom_ang": 1.3, "binding_energy_eV": {"r²SCAN": 290.2, "HSE06": 290.24, "PBEsol": 290.16}, "shifts": [{"from": "free HfCp(NMe2)3's C bonded to 3 H and N", "eV": {"r²SCAN": -0.55, "HSE06": -0.53, "PBEsol": -0.57}, "initial-state_part_in_r²SCAN_eV": 0.33, "final-state_part_in_r²SCAN_eV": -0.88}], "in_r²SCAN": {"bader_charge_without_and_with_the_hole_e": [0.33, -0.79], "species'_gain_of_bader_electrons_with_the_hole": 0.14, "range_of_the_like_atoms'_initial-state_shifts_from_this_one_eV": [0.0, 0.17], "correction_for_the_hole's_images_already_included_eV": 2.85}}, {"line": "O 1s", "atom": "O6", "which_is": "surface O bonded to 2 Ta, and to Hf of the species", "atoms_like_it_with_itself": 2, "bond_lengths_ang": {"Ta": [2.05, 2.07], "species Hf": [2.07]}, "height_over_the_clean_face's_outermost_heavy_atom_ang": -1.9, "binding_energy_eV": {"r²SCAN": 535.37, "HSE06": 535.45, "PBEsol": 535.46}, "shifts": [{"from": "the substrate's own line", "eV": {"r²SCAN": 0.13, "HSE06": 0.13, "PBEsol": 0.12}, "initial-state_part_in_r²SCAN_eV": 0.02, "final-state_part_in_r²SCAN_eV": 0.11}], "in_r²SCAN": {"bader_charge_without_and_with_the_hole_e": [-1.27, -0.79], "range_of_the_like_atoms'_initial-state_shifts_from_this_one_eV": [0.0, 0.28], "correction_for_the_hole's_images_already_included_eV": 2.45}}, {"line": "Ta 4f7/2", "atom": "Ta7", "which_is": "surface Ta bonded to 6 O, and to O of the species", "atoms_like_it_with_itself": 1, "bond_lengths_ang": {"O": [1.84, 1.92, 1.96, 2.11, 2.14, 2.32], "species O": [2.21]}, "height_over_the_clean_face's_outermost_heavy_atom_ang": -3.7, "binding_energy_eV": {"r²SCAN": 31.0, "HSE06": 31.08, "PBEsol": 30.39}, "shifts": [{"from": "the substrate's own line", "eV": {"r²SCAN": -0.08, "HSE06": -0.11, "PBEsol": -0.09}, "initial-state_part_in_r²SCAN_eV": -0.03, "final-state_part_in_r²SCAN_eV": -0.05}], "in_r²SCAN": {"bader_charge_without_and_with_the_hole_e": [2.93, 2.81], "correction_for_the_hole's_images_already_included_eV": 2.31}}], "agreement_of_the_functionals": {"shifts_whose_sign_they_agree_on": 6, "shifts_whose_sign_they_disagree_on": 0, "other_shifts_within_0.1_eV_of_zero_in_one_or_more": 2, "their_mean_span": "0.06 eV, or 7% of the shifts' mean size"}, "clean_face's_top_atoms'_binding_energies_in_r²SCAN_eV": ["O bonded to H and Ta, 1.2 Å deep: 535.55", "O bonded to H and Ta, 0.3 Å deep: 537.35", "Ta bonded to 5 O, 3.6 Å deep: 30.95", "O bonded to H and 2 Ta, 1.8 Å deep: 536.95", "O bonded to 2 Ta, 3.0 Å deep: 535.31", "Ta bonded to 6 O, 2.8 Å deep: 30.89", "O bonded to 3 Ta, 2.8 Å deep: 535.59"], "structure": {"about": "In Å, with z along the outward normal. The atoms with lines are numbered, and the rest of the species and the slab's nearest atoms follow.", "cell_ang": [[11.128, 0.0, 0.0], [-0.443, 11.412, 0.0], [0.0, 0.0, 25.0]], "atoms": ["Hf1 0.00 0.00 0.00", "O2 0.94 -1.79 -0.51", "N3 -1.58 -0.69 1.12", "C4 0.73 1.95 1.36", "C5 -2.18 -0.09 2.30", "O6 -1.06 1.51 -0.93", "Ta7 0.81 -2.18 -2.68", "C 1.00 0.82 2.16", "C 2.02 0.07 1.52", "C 2.39 0.75 0.33", "C 1.59 1.91 0.23", "H -0.02 2.71 1.55", "H 0.51 0.56 3.09", "H 2.45 -0.85 1.88", "H 3.14 0.43 -0.38", "H 1.61 2.62 -0.58", "C -1.89 -2.11 1.08", "H -1.44 -2.58 0.21", "H -1.53 -2.62 1.99", "H -2.98 -2.28 1.02", "H -1.82 -0.59 3.21", "H -1.95 0.97 2.36", "H -3.27 -0.18 2.28", "H 1.82 -2.06 -0.24", "O 1.46 -1.08 -4.01", "O 2.54 -2.71 -2.07", "O 1.04 -3.72 -3.88", "H -2.90 0.02 -0.17", "Ta -0.86 1.14 -2.94", "Ta -2.88 2.50 -0.96", "O -0.40 -0.57 -2.05", "O -0.61 -3.54 -1.83", "H -0.50 7.25 0.79", "O -1.15 -2.30 -3.93", "O -3.05 2.59 0.97", "O -2.31 2.30 -2.90", "O -6.06 0.83 -1.93", "O -3.54 0.53 -0.73", "H -2.76 3.36 1.47", "O -0.83 6.37 0.58", "O -3.24 -1.94 -1.73", "O -2.02 4.23 -0.81", "O 0.75 1.97 -3.28", "O -5.54 -1.49 -0.23", "H -5.79 -2.44 -0.30", "Ta -2.41 -3.22 -2.68", "O 3.34 3.07 -3.18", "Ta -1.37 5.93 -1.18"]}, "run_times": ["the ground state of a slab in VASP, in PBEsol and then r²SCAN and then HSE06, with its answer to a field (123 atoms): 2,615 s on 16 vCPUs (AMD EPYC).", "a core hole of a slab in VASP, in PBEsol and then r²SCAN and then HSE06, 7 runs (123 atoms): 983 to 1,534 s each on 16 vCPUs (AMD EPYC, Intel Xeon)."]}